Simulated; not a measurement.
{"formula": "CuTaO3F", "space_group": "P-1", "property": "relaxed structure and formation energy", "method": {"name": "r²SCAN", "program": "dft", "known_error": "On oxides and halides in our tests, it missed measured formation enthalpies by 0.07 eV per atom and volumes by 1% on average. Its competing phases and elements may have used any of our builds. Put on one zero, their energies agreed within 0.13 meV per atom in nine of ten, but about one magnetic run in fifty ended in another state."}, "notes": ["A learned potential took the relaxation's first steps, and DFT finished it. No distortion of lower symmetry was looked for, except any that an order of spins or orbitals brings, so the crystal may be unstable against one.", "The values with spin–orbit coupling rest on a further run, with no atom moved and the spins started along c. All the others leave it out.", "The hull is built from a list of measured and predicted phases of these elements, in the same method. Most of those were relaxed by a learned potential and then loosely by DFT, which in a few left the potential's cell as it was.", "In our tests the cohesive energies of 22 transition metals missed by 0.4 eV per atom on average, and a compound carries its elements' errors in proportion.", "A label such as O1 counts that element's sites, in the structure's order.", "The formation energy is relative to fcc Cu, bcc Ta, O₂ molecules and F₂ molecules.", "Our list of phases has no other structure of this formula, so none was compared.", "Its gap is called direct or indirect in the zone of the magnetic cell, which is twice as large as the crystal's primitive cell and folds its bands.", "r²SCAN can choose the wrong magnetic order, or give one to a crystal that really has none."], "caution": "Some of these results are doubtful; see the notes after them.", "values": {"formation_energy_eV_per_atom": -2.395, "energy_above_hull_meV_per_atom": 51, "cohesive_energy_eV_per_atom": 5.94, "band_gap_eV": 1.81, "gap_is_direct": false, "least_direct_gap_eV": 1.93, "density_g_per_cm3": 6.9, "volume_Å3_per_atom": 12.49, "magnetic_order": "antiferromagnetic", "kind_of_order_is_decided_in_this_method": true, "net_moment_μB_per_formula_unit": 0.0, "formation_energy_with_spin_orbit_eV_per_atom": -2.392, "band_gap_with_spin_orbit_eV": 1.8, "dimensions_of_bonding": 3, "is_polar": false, "nearest_neighbours_Å": {"Ta–O": 1.78, "Cu–O": 1.85, "Cu–F": 2.0}, "neighbours": {"Cu": "3 O (1 at 1.85, 1 at 1.92 and 1 at 1.96 Å) and 2 F at 2.00 and 2.61 Å", "Ta": "5 O (4 at 1.78 to 1.98 and 1 at 2.29 Å) and 1 F at 2.08 Å [TaO₅F octahedron, uneven bonds, angles 73 to 105°]", "O1": "1 Ta at 1.91 Å and 2 Cu at 1.92 and 1.96 Å", "O2": "1 Ta at 1.78 Å and 1 Cu at 1.85 Å (Ta–O–Cu 159°)", "O3": "3 Ta (1 at 1.97, 1 at 1.98 and 1 at 2.29 Å, the nearest two 147° apart)", "F": "2 Cu at 2.00 and 2.61 Å and 1 Ta at 2.08 Å"}, "shortest_distances_of_other_pairs_Å": {"Cu–Cu": 2.89, "Ta–Ta": 3.38, "Cu–Ta": 3.42}, "lowest_mixture_of_other_formulas": [{"formula": "TaO2F", "space_group": "P3_121", "share_of_atoms": 0.667, "formation_energy_eV_per_atom": -3.283, "structure_is_from": "our own calculations"}, {"formula": "CuO", "space_group": "C2/c", "share_of_atoms": 0.333, "formation_energy_eV_per_atom": -0.771, "structure_is_from": "the Materials Project"}], "energy_above_that_mixture_meV_per_atom": 51}, "structure": {"cell": {"a": 3.791, "b": 6.617, "c": 6.583, "alpha": 66.67, "beta": 86.54, "gamma": 81.37}, "sites": [["Cu", "2i", 0.2142, 0.3578, 0.1912], ["Ta", "2i", 0.2364, 0.1621, 0.781], ["O", "2i", 0.1773, 0.3944, 0.8886], ["O", "2i", 0.225, 0.3096, 0.4882], ["O", "2i", 0.2513, 0.9169, 0.144], ["F", "2i", 0.3335, 0.8535, 0.7586]], "relaxed_in": "r²SCAN", "before_relaxation": {"source": "a calculated one from the Open Quantum Materials Database", "space_group": "P-1", "cell": {"a": 3.759, "b": 6.479, "c": 6.58, "alpha": 66.8, "beta": 87.23, "gamma": 82.79}, "sites": [["Cu", "2i", 0.2199, 0.3611, 0.1896], ["Ta", "2i", 0.239, 0.1648, 0.7775], ["O", "2i", 0.192, 0.4014, 0.8865], ["O", "2i", 0.2303, 0.3169, 0.4839], ["O", "2i", 0.2502, 0.9181, 0.1436], ["F", "2i", 0.3206, 0.8501, 0.7543]]}}, "notes_on_the_results": {"notes": ["Through its 3 O and 2 F, Cu shares an edge with 1 Cu, and corners with 2 Cu (Cu–F–Cu 110°) and 5 Ta. Through its 5 O and 1 F, Ta shares edges with 2 Ta, and corners with 5 Cu and 2 Ta (Ta–O–Ta 147°).", "Without a U, the gap in r²SCAN of a compound with moments on an open d shell can be several times too narrow."]}, "run_times": {"relaxation_and_ground_state": ["The learned potential PET-MAD, first guess at the structure, which DFT may not use (12 atoms): 15 s on 4 vCPUs (AMD EPYC).", "r²SCAN single point, 9 runs (12 atoms): from 8 s (72 k-points, light settings) to 20 s (72 k-points, spin-polarised, light settings) on 4 vCPUs (AMD EPYC), summing to 2.4 min.", "r²SCAN single point, 18 runs (spin-polarised): from 8 s (24 atoms, 40 k-points, light settings) to 22 s (24 atoms, 150 k-points) on 16 vCPUs (AMD EPYC), summing to 3.5 min.", "r²SCAN relaxation (12 atoms, 72 k-points, spin-polarised, 7 steps): 14 s on 16 vCPUs (AMD EPYC).", "r²SCAN single point with band energies, 4 runs (24 atoms, spin-polarised): from 10 s (24 k-points, bands at 16 k-points) to 44 s (150 k-points, bands at 150 k-points) on 16 vCPUs (AMD EPYC), summing to 1.9 min.", "r²SCAN+SOC single point with band energies (24 atoms, 24 k-points, bands at 16 k-points): 2.2 min on 16 vCPUs (AMD EPYC).", "Together these used 2.2 vCPU-hours."]}}